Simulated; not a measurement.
{"formula": "Ti3O3N2", "space_group": "Cmcm", "property": "point defect", "of": {"defect": "O on N's site"}, "method": {"name": "HSE06 supercell at one k-point, with the atoms held where r²SCAN left them after a search in PBEsol, and corrected for its size", "program": "VASP 6.6.1, with our DFT code for the band gap and the permittivities, and pydefect 0.10.1 for the correction", "known_error": "This sort of defect wasn't checked systematically, but donors' levels deeper than 0.1 eV were 0.3 eV from measured ones on average, and anion vacancies' 0.5 eV."}, "notes": ["Charges from +1 to −1 were calculated, in a supercell of 80 atoms whose images lie 9.7 Å apart. There, at one mean-value k-point, away from Γ, VASP relaxed eight defect structures with PBEsol, and then, with r²SCAN, the best at each charge that the defect held. A relaxation stops, often at its first step in the second functional, once it is predicted to gain under 4 meV more in the first or 8 meV in the second, and that gain is counted. One that runs out of steps may have up to 50 meV left. The size correction (after Kumagai and Oba) uses a static permittivity of 22 to 58 by axis.", "Only the nearest neighbours are listed, so longer bonds may be left out.", "A shallow level's depth isn't the hybrid's own, since the model takes its mass and permittivity from the study in r²SCAN. In such a compound of Ti, HSE06's gap may be too wide as well as too narrow, and the levels' depths err with it.", "The remaining notes are on the crystal's structure and ground state.", "The gap in r²SCAN is typically 20 to 30% too narrow, by our tests."], "caution": "Some of these results are doubtful; see the notes after them.", "structure": {"cell": {"a": 3.814, "b": 9.749, "c": 9.833}, "sites": [["Ti", "4c", 0, 0.1992, 0.25], ["Ti", "8f", 0, 0.1433, 0.5528], ["O", "4c", 0, 0.7511, 0.25], ["O", "8f", 0, 0.0449, 0.118], ["N", "8f", 0, 0.3071, 0.0772]], "relaxed_in": "r²SCAN", "starting_structure": "a calculated one from the Materials Project"}, "values": {"host_band_gap_eV": 2.73, "stable_charges": [1, 0], "further_charges_may_be_stable": true, "transition_levels": [{"charges": "+1/0", "above_valence_band_eV": 2.72, "below_conduction_band_eV": 0.01, "kind": "shallow donor"}]}, "ground_state": {"method": "r²SCAN", "program": "our DFT code", "energy_above_hull_meV_per_atom": 14, "magnetic_order": "none"}, "notes_on_the_results": {"notes": ["VASP then ran HSE06 on two of the defect's structures and on the perfect cell, with the atoms held. Those are the states that were stable in r²SCAN or might become so, and the hybrid hasn't tested any other charge. The valence-band top is the perfect cell's highest level, moved by r²SCAN's step from its k-point to the true top, and the gap of 2.7 eV is HSE06's by our DFT code.", "As the Fermi level rises through the gap, the defect's charge goes from +1 to 0. (+1/0) is shallow: no deeper state of its electron was found, and a hydrogen-like model with a calculated band mass of 1 free-electron masses binds it by roughly 0.011 eV. No negative state was found to be stable in the gap.", "Counting from the valence-band top, the study from r²SCAN's energies, in the same gap, has (+1/0) shallow, about 0.011 eV from the conduction-band bottom by a hydrogen-like model.", "At a charge of +1, it has 4 Ti at 2.02 to 2.14 Å, where N had 4 Ti at 1.98 to 2.05 Å.", "In HSE06 some of the charge is in a band at a charge of 0, so that state is left out.", "At a charge of −1 the extra electrons spread widely from each of the search's usual starting structures that settled in PBEsol, whose conduction band lies too low. So four distorted starting structures were relaxed again at a k-point where that band lies 0.14 eV higher. None gave a settled structure with those electrons localised in the gap. A DX centre isn't ruled out.", "These further numbers aren't settled. A state at a charge of 0 isn't counted, since some of the charge is in a band. If it is counted, then by HSE06's own states, at +1 and 0, (+1/0) lies 0.00 eV inside the conduction band. The energy of so spread an electron depends on the cell. At its one k-point, the perfect crystal's lowest empty level lies 0.25 eV above the conduction-band bottom, and the electron gains up to 0.14 eV by exchange with itself.", "Another form of this crystal is 4 meV per atom lower, so this one may be unstable to a distortion that this supercell can't hold."]}, "run_times": {"this_property": ["Our DFT code, r²SCAN single point (16 atoms, 48 k-points): 15 s on 4 vCPUs (Intel Xeon).", "Our DFT code, HSE06 single point with band energies (16 atoms, 81 k-points, bands at 3 k-points): 98 s on 16 vCPUs (AMD EPYC).", "Our DFT code, r²SCAN single point with band energies (16 atoms, 108 k-points, bands at 4 k-points): 11 s on 4 vCPUs (AMD EPYC).", "Our DFT code, r²SCAN DFPT Γ-point phonons, permittivity and Born charges with their ground state (16 atoms, 80 k-points, further k-points of its own for the field's response): 36 s on 16 vCPUs (AMD EPYC).", "pydefect, finite-size charge corrections, 11 runs: 2 to 3 s each on 4 vCPUs, summing to 25 s.", "Its runs, timed or not, include those on the perfect crystal, and the semilocal search for the defect's structures."]}}